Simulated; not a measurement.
{"formula": "LiMnFeF6", "space_group": "P321", "property": "magnetocrystalline anisotropy and orbital moments", "method": {"name": "r²SCAN with spin–orbit coupling, in the projected form, by second variation, without the spins' canting", "program": "dft", "known_error": "On insulators with first-row d³ or high-spin d⁵ ions in our tests, it missed the measured anisotropy by up to 0.35 meV per magnetic atom. On eight of those in the DFT code, second variation missed by up to 0.13 meV, which was half of that crystal's measured value, and gave the wrong sign for one with a tiny anisotropy. r²SCAN has no unique form for spins that can tilt. On 60 random magnets with small cells, in the DFT code but with older PAW data and coarser k-meshes, the spin–orbit part in its multicollinear form, which we trust less, differed from the projected form's by a median of 21%, and had the other sign for 6."}, "notes": ["In the calculated order, spins are opposed in all of the Fe–Mn pairs at 3.72 Å and in none of the Fe–Fe pairs at 4.66 Å. The real crystal's pattern can be another.", "The anisotropy is for 0 K, and includes the dipolar energy. We haven't tested the orbital moments against measurements.", "An element's sites are numbered as they come in the structure.", "The remaining notes are on the crystal's structure and ground state.", "In our tests on five chlorides and bromides, the gap in r²SCAN with a U was up to 1.5 eV too narrow. We have tested no fluoride, whose gap may be several eV too narrow.", "r²SCAN+U can choose the wrong magnetic order, or give one to a crystal that really has none."], "caution": "Some of these results are doubtful; see the notes after them.", "structure": {"cell": {"a": 8.654, "c": 4.657}, "sites": [["Li", "1a", 0, 0, 0], ["Li", "2d", "1/3", "2/3", 0.4955], ["Mn", "3e", 0.6453, 0, 0], ["Fe", "3f", 0.3119, 0, 0.5], ["F", "6g", 0.1101, 0.221, 0.2409], ["F", "6g", 0.1092, 0.5331, 0.2703], ["F", "6g", 0.2176, 0.4389, 0.7246]], "relaxed_in": "r²SCAN+U (U = 1.7 eV on Mn and 2.5 eV on Fe)", "starting_structure": "a calculated one from the Materials Project"}, "values": {"anisotropy_constant_MJ_per_m3": 0.025, "anisotropy_energy_meV_per_magnetic_atom": 0.008, "easy_axis": "c", "direction_is_clear_of_the_known_error": false, "orbital_moments_μB": {"spins along c": {"Fe": 0.017}, "spins along a": {"Fe": 0.016}}}, "ground_state": {"method": "r²SCAN+U", "program": "dft", "energy_above_hull_meV_per_atom": 0, "magnetic_order": "ferrimagnetic"}, "notes_on_the_results": {"notes": ["Spin–orbit coupling is added to the collinear state by second variation. In r²SCAN the spin moments within atomic spheres are Mn 4.16, Fe −3.97, F1 −0.08, F2 −0.05, F3 −0.07 μB. This calculation leaves out the U, so its moments and gap differ from the ground state's. The magnetic atoms are taken to be those of Mn and Fe. Without spin–orbit coupling, and on a rough k-mesh, the gap is about 1.1 eV.", "The easy axis comes out as c. Spins at right angles to it, along a, cost 0.0080 meV per magnetic atom more, so K = 0.0253 MJ/m³, to within about 0.0010 from the k-points and their smearing. K is less than semilocal functionals usually miss by in an insulator, so which direction is easier isn't settled.", "In meV per magnetic atom, the energy along a less that along c is made of +0.0182 from spin–orbit coupling in second variation and −0.0103 from the dipolar fields between the atoms (without a sample's shape). Half the change in each element's spin–orbit energy is Li +0.0000, Mn −0.0025, Fe +0.0198, F +0.0007. That splits what two elements cause together equally between them, and would add up to the first part if second order were exact.", "Orbital moments are means over a site's atoms, projected on orthogonalised (Löwdin) atomic orbitals, in second variation, and positive where parallel to the atom's spin.", "The dipolar part is summed over the spin density of the run without spin–orbit coupling. It leaves out each atom's field on itself, taking an atom to be all the points that lie nearest to it. With touching spheres as the atoms, it would be −0.0101 meV per magnetic atom, in place of −0.0103.", "In its projected form, r²SCAN sees the spin density only along the direction that is being tested, so a tilt of the spins away from that direction has no exchange field. Symmetry lets the spins cant when they lie along some of these directions. The projected form leaves out the energy of that canting, which can exceed the whole anisotropy, and reverse its sign. Second variation in the multicollinear form, which includes canting but can also give an ion a false anisotropy, above all one of spin ½, would make the whole energy along a less that along c +0.0121 meV per magnetic atom, in place of +0.0080.", "The finest k-mesh has 288 points, with a smearing of 0.05 eV. The directions are compared by their free energies at that smearing. The PAW data and the cutoff, of 627 eV, are the defaults of the DFT code."]}, "run_times": {"this_property": ["r²SCAN single point (27 atoms, 36 k-points, spin-polarised): 37 s on 4 vCPUs (Intel Xeon).", "NumPy and SciPy, dipolar sum over the spin density: 35 s on 4 vCPUs (Intel Xeon).", "r²SCAN single point with force-theorem magnetic anisotropy, continued from the converged state, 2 runs (27 atoms, 36 k-points, 288-point k-mesh for the non-self-consistent bands, spin-polarised): 5.3 to 6.9 min each on 4 vCPUs (Intel Xeon).", "Together these used 53 vCPU-minutes."]}}